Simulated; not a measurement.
{"material": "amorphous Al₀.₈Sn₀.₂O₁.₃₇N₀.₁₅ on GaN", "family": "amorphous insulators on GaN and silicon carbide", "design": {"channel": "GaN", "host": "Al", "guest": "Sn", "share": 0.2, "nitrogen": 0.1}, "what": "one cell of amorphous Al₀.₈Sn₀.₂O₁.₃₇N₀.₁₅", "formula": "Al40Sn10N8O68", "method": "Quenched from the melt with the learned potential PET-MAD, which also gave the vibrations, and relaxed with its cell in r²SCAN (our DFT code). The gap with vibrations is from one snapshot, so its difference from the gap at rest is noisy. A gap is at Γ. It passes over one filled level for every 20 anions, and up to as many empty ones that are spread over fewer than ten atoms. The optical permittivity is from r²SCAN in VASP.", "check_against_measurements": {"summary": "Barriers for holes were compared with 18 photoemission values from three groups, mostly of simple oxides on GaN. A change of insulator within one group's values was 0.63 eV off, against 1.03 eV for predicting no change, but among the metal oxides alone it was hardly better than predicting no change. Barriers for electrons failed the same check (1.6 eV off, no better than no change), and oxynitrides, the interface's own dipole and the other properties are unchecked.", "properties": {"barrier for holes": {"bar": "missed, with an error in a change of 0.63 eV, where 0.5 was allowed and predicting no change gives 1.03", "least_change_taken_as_resolved": "0.65 eV"}}, "failed": {"barrier for electrons": "an error in a change of 1.63 eV, against a bar of 0.50 and 1.60 for predicting no change"}}, "known_limit": "Against 12 measured cases on GaN and SiC, ten of this method's conduction edges were within about 0.8 eV, as often high as low. MgO's was about 3 eV too low, and that of an oxide of Al and Ti 1.5 eV too high. So a change in the barrier for electrons between insulators was no better than predicting none.", "caveats": ["By our own rule, a cell is partly crystallised if its cations' strongest Bragg peak is over half a perfect crystal's. Glassy ones have 0.15 to 0.4 of it, and some lie between.", "The hybrid's gaps of these glasses can miss those of real films by about 2 eV either way. Silica's is 9.9 eV against a measured 8.9 (Afanas'ev and Stesmans, 2000), and MgO's barriers on GaN are 2.3 eV for holes and 0.1 for electrons, against a measured 1.2 and 2.8 (Supardan and colleagues, 2019)."], "quench_ps": 13.8, "partly_crystallised": false, "gap_ev": {"r2scan": 2.796, "hse06": 3.814, "dielectric_dependent_pbe0": 5.279, "dielectric_dependent_pbe0_with_vibrations": 4.781}, "cations": {"Al": {"anions_around": 4.325, "median_bond_angstrom": 1.804}, "Sn": {"anions_around": 5.4, "median_bond_angstrom": 2.082}}, "largest_force_left_ev_angstrom": 0.051, "structure_from_learned_potential": {"lattice_angstrom": [[11.712, 0.0, 0.0], [0.0, 11.712, 0.0], [0.0, 0.0, 11.712]], "sites_fractional": [["Sn", 0.0902, 0.9284, 0.628], ["O", 0.2731, 0.4173, 0.3944], ["N", 0.5287, 0.3001, 0.5269], ["O", 0.6999, 0.5367, 0.8859], ["O", 0.3889, 0.5084, 0.832], ["O", 0.7319, 0.4354, 0.1005], ["O", 0.7214, 0.2676, 0.6784], ["Al", 0.0504, 0.5347, 0.105], ["O", 0.037, 0.3014, 0.8454], ["O", 0.8005, 0.3339, 0.8961], ["O", 0.3702, 0.7926, 0.4026], ["N", 0.9544, 0.2624, 0.0827], ["O", 0.7426, 0.5081, 0.5759], ["O", 0.5494, 0.9346, 0.8054], ["Al", 0.57, 0.9695, 0.6626], ["O", 0.3665, 0.9947, 0.2487], ["Al", 0.4847, 0.2767, 0.9739], ["Al", 0.8359, 0.4148, 0.395], ["Sn", 0.0676, 0.185, 0.7009], ["Sn", 0.6352, 0.1833, 0.439], ["O", 0.1046, 0.5009, 0.253], ["Al", 0.7225, 0.2247, 0.8235], ["Al", 0.3643, 0.1205, 0.3352], ["Al", 0.2094, 0.7761, 0.4447], ["Al", 0.083, 0.2745, 0.9911], ["Sn", 0.5318, 0.0212, 0.1706], ["Al", 0.6711, 0.4081, 0.9605], ["O", 0.622, 0.8939, 0.4169], ["O", 0.7423, 0.5262, 0.359], ["Al", 0.8673, 0.9606, 0.2451], ["Al", 0.062, 0.776, 0.2203], ["Al", 0.3789, 0.6672, 0.8542], ["O", 0.263, 0.6328, 0.9456], ["O", 0.1051, 0.6785, 0.1104], ["Sn", 0.9063, 0.992, 0.8173], ["Sn", 0.2192, 0.3712, 0.2269], ["Al", 0.8366, 0.2076, 0.5946], ["O", 0.9636, 0.8735, 0.183], ["O", 0.9617, 0.2947, 0.5987], ["O", 0.7077, 0.9133, 0.6268], ["Al", 0.3242, 0.1835, 0.8141], ["O", 0.8941, 0.4859, 0.7339], ["Al", 0.7367, 0.5375, 0.7304], ["N", 0.1519, 0.403, 0.0569], ["Sn", 0.4411, 0.4078, 0.4223], ["O", 0.5775, 0.67, 0.4756], ["Al", 0.5076, 0.7995, 0.4697], ["N", 0.5381, 0.1374, 0.3064], ["O", 0.7236, 0.0793, 0.8501], ["O", 0.8921, 0.1338, 0.7195], ["Al", 0.8772, 0.396, 0.1138], ["Al", 0.0534, 0.569, 0.3738], ["O", 0.506, 0.6928, 0.9316], ["Al", 0.4217, 0.9438, 0.8897], ["Al", 0.4485, 0.5214, 0.6955], ["O", 0.4094, 0.6676, 0.7001], ["O", 0.3441, 0.4848, 0.1396], ["O", 0.1814, 0.8769, 0.0043], ["O", 0.8205, 0.7281, 0.5317], ["Al", 0.5188, 0.7631, 0.0767], ["O", 0.5269, 0.4147, 0.0303], ["O", 0.5741, 0.6226, 0.1476], ["Al", 0.9279, 0.7881, 0.4386], ["Al", 0.9587, 0.1047, 0.0677], ["O", 0.227, 0.2242, 0.7112], ["O", 0.3475, 0.826, 0.8264], ["O", 0.1946, 0.8129, 0.2901], ["O", 0.6019, 0.2866, 0.8855], ["Al", 0.6547, 0.3773, 0.5959], ["Al", 0.9784, 0.2354, 0.2407], ["O", 0.8532, 0.9124, 0.3925], ["O", 0.9071, 0.5393, 0.1823], ["O", 0.1013, 0.1177, 0.0051], ["O", 0.7942, 0.8627, 0.8323], ["O", 0.7564, 0.3129, 0.4775], ["Al", 0.2313, 0.4984, 0.5229], ["O", 0.1285, 0.467, 0.6203], ["O", 0.7108, 0.6878, 0.7442], ["Al", 0.6634, 0.8443, 0.2805], ["O", 0.3449, 0.1406, 0.4765], ["Al", 0.7173, 0.6235, 0.4764], ["O", 0.989, 0.6975, 0.334], ["O", 0.1771, 0.6232, 0.453], ["Al", 0.9276, 0.4081, 0.8632], ["O", 0.3779, 0.4887, 0.5661], ["O", 0.5632, 0.0795, 0.5603], ["O", 0.4725, 0.8705, 0.6], ["Sn", 0.296, 0.4492, 0.9671], ["O", 0.9563, 0.4866, 0.4611], ["Al", 0.6539, 0.6799, 0.8928], ["O", 0.9523, 0.4823, 0.9902], ["O", 0.8734, 0.3362, 0.2758], ["Al", 0.2261, 0.7428, 0.041], ["N", 0.3385, 0.2828, 0.9327], ["O", 0.0643, 0.8327, 0.485], ["Al", 0.9845, 0.4439, 0.6094], ["O", 0.5238, 0.1875, 0.0907], ["O", 0.3114, 0.0471, 0.8903], ["N", 0.531, 0.406, 0.2768], ["O", 0.9304, 0.0928, 0.2207], ["O", 0.9308, 0.8728, 0.6735], ["O", 0.6816, 0.7745, 0.0097], ["O", 0.348, 0.2458, 0.2471], ["O", 0.7541, 0.7313, 0.281], ["Al", 0.4388, 0.1702, 0.5858], ["Al", 0.3465, 0.8392, 0.2551], ["O", 0.5268, 0.8371, 0.2217], ["Al", 0.7947, 0.8018, 0.6836], ["Al", 0.4971, 0.2648, 0.2179], ["O", 0.1155, 0.2521, 0.2855], ["Al", 0.4929, 0.4953, 0.1532], ["O", 0.4397, 0.1411, 0.7291], ["N", 0.518, 0.937, 0.0201], ["O", 0.238, 0.8306, 0.5972], ["Sn", 0.7418, 0.587, 0.1969], ["O", 0.7787, 0.1013, 0.4932], ["O", 0.8785, 0.0097, 0.9878], ["Sn", 0.6782, 0.939, 0.9358], ["N", 0.0837, 0.0092, 0.7942], ["Al", 0.3618, 0.807, 0.677], ["Al", 0.7437, 0.9535, 0.4882], ["O", 0.069, 0.0805, 0.5628], ["O", 0.3591, 0.7642, 0.1195], ["Al", 0.1705, 0.0017, 0.9303], ["O", 0.7162, 0.9656, 0.2061], ["O", 0.5882, 0.469, 0.7005]]}, "structure_after_r2scan": {"lattice_angstrom": [[11.524, 0.011, 0.128], [0.011, 11.74, -0.118], [0.128, -0.118, 11.81]], "sites_fractional": [["Sn", 0.0908, 0.9288, 0.6281], ["O", 0.2719, 0.4177, 0.3948], ["N", 0.5266, 0.2992, 0.527], ["O", 0.701, 0.5363, 0.8833], ["O", 0.3854, 0.5044, 0.8289], ["O", 0.7301, 0.4379, 0.0958], ["O", 0.7228, 0.2692, 0.6749], ["Al", 0.0529, 0.5347, 0.1046], ["O", 0.0455, 0.3013, 0.8437], ["O", 0.8051, 0.3337, 0.8915], ["O", 0.3704, 0.7958, 0.4054], ["N", 0.9491, 0.261, 0.0801], ["O", 0.7443, 0.5084, 0.5751], ["O", 0.5482, 0.9299, 0.8117], ["Al", 0.5558, 0.9862, 0.6737], ["O", 0.3669, 0.9949, 0.2506], ["Al", 0.4889, 0.2719, 0.9763], ["Al", 0.8351, 0.4193, 0.3942], ["Sn", 0.0764, 0.1879, 0.6996], ["Sn", 0.6386, 0.1846, 0.4371], ["O", 0.1065, 0.5038, 0.2518], ["Al", 0.7295, 0.2236, 0.8172], ["Al", 0.3622, 0.1222, 0.3343], ["Al", 0.2113, 0.7768, 0.4452], ["Al", 0.0822, 0.2715, 0.9904], ["Sn", 0.5355, 0.0206, 0.1738], ["Al", 0.6724, 0.4081, 0.956], ["O", 0.6178, 0.8921, 0.4192], ["O", 0.7426, 0.5326, 0.3609], ["Al", 0.8666, 0.9624, 0.2517], ["Al", 0.062, 0.7762, 0.2245], ["Al", 0.3775, 0.663, 0.8564], ["O", 0.262, 0.6275, 0.9504], ["O", 0.1035, 0.6794, 0.1125], ["Sn", 0.901, 0.9976, 0.8118], ["Sn", 0.2191, 0.3714, 0.2267], ["Al", 0.8424, 0.2093, 0.5928], ["O", 0.9671, 0.8773, 0.1878], ["O", 0.9702, 0.2947, 0.5957], ["O", 0.6974, 0.9184, 0.6317], ["Al", 0.3342, 0.1719, 0.8134], ["O", 0.896, 0.4842, 0.7326], ["Al", 0.7384, 0.5374, 0.7293], ["N", 0.1533, 0.3984, 0.0578], ["Sn", 0.4422, 0.4061, 0.4219], ["O", 0.5739, 0.6727, 0.4836], ["Al", 0.5047, 0.8036, 0.4789], ["N", 0.5397, 0.1407, 0.3059], ["O", 0.7224, 0.077, 0.8389], ["O", 0.8949, 0.1435, 0.722], ["Al", 0.8761, 0.3971, 0.1103], ["Al", 0.0541, 0.5719, 0.3733], ["O", 0.5051, 0.6897, 0.933], ["Al", 0.4204, 0.935, 0.8986], ["Al", 0.4476, 0.5206, 0.6936], ["O", 0.41, 0.666, 0.7034], ["O", 0.3435, 0.4816, 0.1417], ["O", 0.1795, 0.8756, 0.0039], ["O", 0.8181, 0.7303, 0.5335], ["Al", 0.5205, 0.7614, 0.0771], ["O", 0.5249, 0.4141, 0.0277], ["O", 0.5726, 0.6218, 0.1472], ["Al", 0.9265, 0.7932, 0.442], ["Al", 0.9498, 0.1038, 0.0669], ["O", 0.2436, 0.2149, 0.7069], ["O", 0.3434, 0.8196, 0.8337], ["O", 0.1967, 0.81, 0.2915], ["O", 0.6054, 0.2826, 0.8839], ["Al", 0.655, 0.3767, 0.5948], ["Al", 0.9728, 0.2378, 0.2364], ["O", 0.848, 0.914, 0.3965], ["O", 0.9071, 0.5391, 0.1789], ["O", 0.0955, 0.1143, 0.0026], ["O", 0.797, 0.8615, 0.831], ["O", 0.7582, 0.315, 0.475], ["Al", 0.2317, 0.5028, 0.5215], ["O", 0.1308, 0.4711, 0.6227], ["O", 0.7111, 0.6877, 0.7441], ["Al", 0.6606, 0.8437, 0.2831], ["O", 0.3402, 0.1408, 0.4747], ["Al", 0.7147, 0.6248, 0.4831], ["O", 0.9866, 0.6989, 0.3369], ["O", 0.1769, 0.625, 0.453], ["Al", 0.933, 0.4091, 0.8598], ["O", 0.3793, 0.4925, 0.5634], ["O", 0.5649, 0.0766, 0.5497], ["O", 0.4651, 0.877, 0.6078], ["Sn", 0.301, 0.4438, 0.9683], ["O", 0.959, 0.4863, 0.4603], ["Al", 0.6554, 0.68, 0.8922], ["O", 0.9581, 0.4807, 0.9876], ["O", 0.8686, 0.3414, 0.2721], ["Al", 0.2256, 0.743, 0.0422], ["N", 0.3433, 0.2761, 0.9293], ["O", 0.066, 0.8379, 0.4829], ["Al", 0.9865, 0.4443, 0.6066], ["O", 0.5307, 0.1867, 0.091], ["O", 0.312, 0.0414, 0.8896], ["N", 0.5343, 0.4067, 0.2758], ["O", 0.9219, 0.096, 0.2194], ["O", 0.9234, 0.8846, 0.6636], ["O", 0.6811, 0.7751, 0.0085], ["O", 0.3493, 0.246, 0.2474], ["O", 0.756, 0.735, 0.2718], ["Al", 0.4354, 0.1665, 0.5809], ["Al", 0.351, 0.8387, 0.2568], ["O", 0.5244, 0.836, 0.2226], ["Al", 0.7876, 0.8069, 0.6821], ["Al", 0.5019, 0.2646, 0.2179], ["O", 0.1113, 0.2537, 0.2813], ["Al", 0.4936, 0.4937, 0.1541], ["O", 0.4492, 0.1167, 0.7204], ["N", 0.5191, 0.9366, 0.0251], ["O", 0.2344, 0.8234, 0.6034], ["Sn", 0.7405, 0.5871, 0.1983], ["O", 0.7831, 0.1037, 0.4942], ["O", 0.8648, 0.0129, 0.9855], ["Sn", 0.6799, 0.9394, 0.9358], ["N", 0.0822, 0.0078, 0.7933], ["Al", 0.3587, 0.8043, 0.6844], ["Al", 0.7338, 0.9585, 0.4946], ["O", 0.0786, 0.0808, 0.565], ["O", 0.3588, 0.7654, 0.1185], ["Al", 0.1668, 0.9973, 0.9287], ["O", 0.714, 0.9665, 0.2127], ["O", 0.5883, 0.4678, 0.7009]]}, "run_times": ["r²SCAN and HSE06 on the channel's crystal in our DFT code (4 atoms): 11 s on 16 vCPUs (Intel Xeon).", "melt, quench and vibrations of the glass with PET-MAD, 6 runs (126 atoms): 1,376 to 3,179 s each on 4 vCPUs (AMD EPYC, Intel Xeon).", "r²SCAN relaxation of the glass in our DFT code, 6 runs (126 atoms): 186 to 390 s each on 16 vCPUs (Intel Xeon).", "levels of the glass in our DFT code, once with HSE06 and twice with dielectric-dependent PBE0, 6 runs (126 atoms): 310 to 476 s each on 16 vCPUs (Intel Xeon).", "melt and quench of the insulator on the channel with PET-MAD, 10 runs (303 atoms): 723 to 2,277 s each on 16 vCPUs (AMD EPYC, Intel Xeon).", "r²SCAN relaxation of the stack in our DFT code, 10 runs (393 atoms): 369 to 1,063 s each on 16 vCPUs (Intel Xeon)."]}